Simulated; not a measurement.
{"title": "Dissociative adsorption, on bare Au(111): N₂H₄ dissociates at its N–N bond", "sort": "dissociative adsorption", "process": "Steps of this sort occur in chemical vapour and atomic layer deposition. These molecules and this surface are one of many combinations that were calculated for comparison, and need not be a working process.", "equation": "N₂H₄ → NH₂* + NH₂*", "notation": "A star marks what is bound to the surface.", "surface": "bare Au(111)", "molecules": ["N₂H₄, hydrazine"], "series": [{"series": "on several surfaces: N₂H₄ dissociates at its N–N bond", "what_changes": "the surface", "here": "bare Au(111)"}], "method": {"slab": "The slab was cut from the bulk crystal, with 4 atomic layers. The lowest 2 are held at the bulk's places. The cell has r²SCAN+rVV10's own lattice constants. The slab lacks the real face's herringbone reconstruction. For this record DFT relaxed all but the 32 held atoms of the slab's 64 (Au₆₄), in a periodic cell of 11.60 by 11.60 Å at 120° (1.16 nm²) that is 22.5 Å high.", "dft": "Plane-wave PAW DFT in our DFT code, with a cutoff of 510 eV (around which the plane waves fade out), a 4×4 mesh of k-points shifted from Γ by 0.5 and 0.5 of a step, Gaussian smearing of 0.2 eV and a dipole correction. Each gas is one molecule in a box, at the same cutoff. Structures were converged on r²SCAN+rVV10's own forces, to 0.03 eV/Å unless a doubt says otherwise, by our optimiser, in which a learned potential only chooses the next point. Each energy is then a single point with a search for lower electronic states, magnetic ones included. The values in rev-vdW-DF2 and RPBE are such single points on r²SCAN+rVV10's structures, and not those methods' own minima or saddles. RPBE has no dispersion term, so can put a state that dispersion binds, as it does a large adsorbed molecule, far too high.", "search": "Paths were searched with the potential PET-MAD (PET-MAD-S 1.6, learned from r²SCAN without spin), with D3(BJ) added. From 2 choices of reacting atoms it relaxed 197 poses with the bonds half made, tried to climb from 9 of them to saddles, and drove the bonds from 20 other starts, and found 24 paths, repeats included. The choices were of these sorts: over one Au atom; with the molecule's N brought to an Au atom bonded to nine Au, and its N to an Au atom bonded to nine Au. A second learned potential made 122 further searches for saddles and relaxed 200 poses of the adsorbed gas. The path that is given began as the second potential's proposal. 4 of the lowest paths were then tried in DFT. The record gives one that runs downhill from the gas if there is one, and otherwise the lowest, preferring those without side reactions. Each saddle has a negative curvature in DFT, and was followed down on both sides. A lower path, or another reaction altogether, may exist. Any barrier between the gas and the path's start wasn't searched for in DFT.", "zero_point_terms": "They are harmonic, from the vibrations of 7 atoms at and around the reacting bonds, with all the others held. Each is for r²SCAN+rVV10's own states, and needn't suit a method whose value is between others.", "warnings": "The optimiser's points go through the program's interface for dynamics, which can warn of a trajectory's energy whenever the search jumps to an unrelated structure. A real change of electronic state at a given structure shows against its single point, and is then listed as a doubt."}, "known_errors": ["This sort of step missed our check against measurements. Against 10 barriers from the gas to the dissociation of H₂, CH₄ and NH₃ on elemental metals, derived from experiments, r²SCAN+rVV10 was off by 0.34 eV on average (55% of their mean size), and too low in 9. Of 24 differences over 0.3 eV between those cases, r²SCAN+rVV10 had the right sign in 24, and was off by 0.26 eV (35%) on average. Most of the references are for a rigid face, where ours relaxes. That of H₂ on Ru is on the way in from the gas, where ours is a later saddle. No precursor was checked.", "In 97 random steps of this kind, searched with one potential, a second search with twice the tries found a path more than 0.1 eV lower, or one with no barrier, in 16, where barriers averaged 0.9 eV. Three slower ones hadn't ended, and neither search can find a mechanism that wasn't among its routes.", "On our structures, mostly of non-metals, VASP's single points repeated 133 of r²SCAN+rVV10's barriers to 0.008 eV on average (1% of their mean size), and 159 reaction energies to 0.012 eV (1%). A finer k-mesh moved such values by under 0.01 eV on average (under 1%), and by 0.17 eV at most.", "Energies are electronic ones, extrapolated to no smearing, with no zero-point, thermal or entropy terms and no spin–orbit coupling. They hold for this slab and coverage, and the slab's size wasn't varied for this case."], "reacting_bonds": {"site_and_mechanism": "over one Au atom (as the search began, since a pair that it drew together doesn't meet on the path)", "bonds_to_break": ["N65–N66"], "pairs_that_the_search_drew_together": ["N65–Au64", "N66–Au64"]}, "outcome": "One saddle was found on the path.", "values": [{"quantity": "barrier", "definition": "The energy of the saddle less that of the adsorbed complex. The path itself starts 0.05 eV above the latter, and no barrier between those two was calculated.", "eV": {"r²SCAN+rVV10": 1.42, "rev-vdW-DF2": 1.4, "RPBE": 1.6}, "agreement": "The slab's 2 methods with dispersion span 0.02 eV, or 1% of r²SCAN+rVV10's value.", "zero_point_term_to_add_eV": {"r²SCAN+rVV10": -0.16}}, {"quantity": "saddle's energy from the gas", "definition": "The energy of the saddle less that of the reactants apart. It's negative where the saddle lies below the gas's level.", "eV": {"r²SCAN+rVV10": 0.55, "rev-vdW-DF2": 0.66, "RPBE": 1.51}, "agreement": "The slab's 2 methods with dispersion agree on the sign, and span 0.11 eV, or 20% of r²SCAN+rVV10's value. RPBE, without dispersion, has the same sign as r²SCAN+rVV10.", "zero_point_term_to_add_eV": {"r²SCAN+rVV10": -0.09}}, {"quantity": "reverse barrier", "definition": "The energy of the saddle less that of the path's end.", "eV": {"r²SCAN+rVV10": 0.05, "rev-vdW-DF2": -0.02, "RPBE": 0.03}, "agreement": "The slab's 2 methods with dispersion lie on both sides of zero, and span 0.07 eV.", "zero_point_term_to_add_eV": {"r²SCAN+rVV10": 0.03}}, {"quantity": "adsorption energy", "definition": "The energy of the adsorbed complex less that of the reactants apart. It's negative where the gas binds, before it reacts. Only places near the reacting sites were searched.", "eV": {"r²SCAN+rVV10": -0.87, "rev-vdW-DF2": -0.74, "RPBE": -0.08}, "agreement": "The slab's 2 methods with dispersion agree on the sign, and span 0.13 eV, or 15% of r²SCAN+rVV10's value. RPBE, without dispersion, has the same sign as r²SCAN+rVV10.", "zero_point_term_to_add_eV": {"r²SCAN+rVV10": 0.06}}, {"quantity": "reaction energy", "definition": "The energy of the path's end less that of the reactants apart. It's negative where the step releases energy. The product is the minimum in which this path ends, and may not be the lowest.", "eV": {"r²SCAN+rVV10": 0.5, "rev-vdW-DF2": 0.69, "RPBE": 1.49}, "agreement": "The slab's 2 methods with dispersion agree on the sign, and span 0.19 eV, or 38% of r²SCAN+rVV10's value. RPBE, without dispersion, has the same sign as r²SCAN+rVV10.", "zero_point_term_to_add_eV": {"r²SCAN+rVV10": -0.12}}, {"quantity": "reaction energy to the lowest product found", "definition": "The same equation's energy, to the lowest product of a separate search over sites and conformers, which a learned potential proposed and DFT relaxed. No path to that product was calculated. This case's series take this value. Its route or site, before it relaxed: with the molecule's N brought to an Au atom bonded to nine Au, and its N to an Au atom bonded to nine Au. In it Au63 is bonded to N66, Au58, Au59, Au47, Au46, Au35, Au62 and Au64; N65 is bonded to H67, H68, Au64 and Au52; N66 is bonded to H70, H69, Au51 and Au63.", "eV": {"r²SCAN+rVV10": -0.62, "rev-vdW-DF2": -0.26, "RPBE": 0.82}, "agreement": "The slab's 2 methods with dispersion agree on the sign, and span 0.36 eV, or 58% of r²SCAN+rVV10's value. RPBE, without dispersion, has the opposite sign to r²SCAN+rVV10."}], "rate_constants": {"about": "log₁₀ of rates in s⁻¹ over one saddle at one site, by harmonic transition-state theory. Each takes its method's energies, and r²SCAN+rVV10's quantum vibrations of the atoms that the zero-point terms cover, with those under 50 cm⁻¹ raised to that. The spread is that of the methods with dispersion. It isn't the whole error, since tunnelling, other paths, anharmonic motion and the other atoms' entropy are left out. None is given where a barrier is too low for the theory, or from a molecule that the method binds by under 3kT. They haven't been checked against measurements, and aren't rates of growth or etching.", "tables": [{"of": "From the gas over the saddle. It's for a free site and an ideal gas at 1 Torr, and holds while adsorbed molecules mostly desorb again. None is given where they would mostly fill the site.", "rates": [{"celsius": 100, "log10_per_second": {"r²SCAN+rVV10": null, "rev-vdW-DF2": -6.2, "RPBE": -17.7}}, {"celsius": 200, "log10_per_second": {"r²SCAN+rVV10": -3.2, "rev-vdW-DF2": -4.5, "RPBE": -13.5}, "spread_in_decades": 1.3}, {"celsius": 300, "log10_per_second": {"r²SCAN+rVV10": -2.2, "rev-vdW-DF2": -3.3, "RPBE": -10.7}, "spread_in_decades": 1.1}, {"celsius": 400, "log10_per_second": {"r²SCAN+rVV10": -1.5, "rev-vdW-DF2": -2.4, "RPBE": -8.7}, "spread_in_decades": 0.9}]}, {"of": "From the adsorbed complex over the saddle. The molecule can desorb instead, so this doesn't rank gases by how readily they react.", "rates": [{"celsius": 100, "log10_per_second": {"r²SCAN+rVV10": -4.9, "rev-vdW-DF2": -4.7, "RPBE": null}, "spread_in_decades": 0.2}, {"celsius": 200, "log10_per_second": {"r²SCAN+rVV10": -1.2, "rev-vdW-DF2": -1.1, "RPBE": null}, "spread_in_decades": 0.1}, {"celsius": 300, "log10_per_second": {"r²SCAN+rVV10": 1.2, "rev-vdW-DF2": 1.3, "RPBE": null}, "spread_in_decades": 0.1}, {"celsius": 400, "log10_per_second": {"r²SCAN+rVV10": 2.9, "rev-vdW-DF2": 3.0, "RPBE": null}, "spread_in_decades": 0.1}]}, {"of": "Backwards from the path's end over the saddle.", "rates": [{"celsius": 100, "log10_per_second": {"r²SCAN+rVV10": 11.3, "rev-vdW-DF2": null, "RPBE": 11.7}}, {"celsius": 200, "log10_per_second": {"r²SCAN+rVV10": 11.5, "rev-vdW-DF2": null, "RPBE": 11.8}}, {"celsius": 300, "log10_per_second": {"r²SCAN+rVV10": 11.7, "rev-vdW-DF2": null, "RPBE": 11.9}}, {"celsius": 400, "log10_per_second": {"r²SCAN+rVV10": 11.7, "rev-vdW-DF2": null, "RPBE": 11.9}}]}]}, "notes": ["Where two minima follow each other on the path, the saddle between them wasn't located. They can differ in conformation or in bonding."], "states": {"about": "All of these are r²SCAN+rVV10's, unless a key names another method. An atom's number is its place in the cell, and a bonded neighbour is any atom within about 1.3 times the sum of the covalent radii, which at a saddle can be a mere contact. Energies count from the surface before the step, with any arriving gas far away. An imaginary wavenumber is from DFT's curvature along a direction that the optimiser's model gave, so its size is a lower limit. Stiff vibrations are the harmonic ones above 1300 cm⁻¹, of the atoms around the reacting bonds alone. Atoms' moments are Hirshfeld's. Where a molecule has no bound empty level, its LUMO is a state of its box. A d band's centre is taken from 10 eV below the Fermi level to 5 eV above. The dipole is the whole cell's, and is positive where its positive end is on top.", "in_order": [{"state": "the surface before the step", "is": "a minimum", "bonded_neighbours_Å": {"Au64": "9 Au at 2.90 to 2.92"}, "bader_charges_e": {"Au64": -0.03}, "work_function_eV": 5.26, "d_band_centres_from_the_fermi_level_eV": {"Au64": -3.67}, "dipole_e_Å": -0.01}, {"state": "the arriving gas", "is": "a molecule of N₂H₄", "lengths_Å": {"N65–N66": 1.43}, "stiff_vibrations_per_cm": [1305, 1338, 1673, 1686, 3441, 3453, 3547, 3556], "bonded_neighbours_Å": {"N65": "H68 1.01, H67 1.02, N66 1.43", "N66": "H69 1.01, H70 1.02, N65 1.43"}, "bader_charges_e": {"N65": -0.69, "N66": -0.69}, "homo_lumo_gap_eV": {"r²SCAN+rVV10": 5.77}}, {"state": "the adsorbed complex", "is": "a minimum off the path, the lowest that was found with the gas whole, which may lie at another site", "energy_eV": -0.87, "lengths_Å": {"N65–N66": 1.45, "N65–Au64": 2.3, "H68–Au64": 2.79}, "stiff_vibrations_per_cm": [1484, 1617, 1670, 3377, 3447, 3455, 3532], "bonded_neighbours_Å": {"Au64": "N65 2.30, 9 Au at 2.89 to 2.96", "N65": "H67 1.02, H68 1.02, N66 1.45, Au64 2.30", "N66": "H70 1.02, H69 1.02, N65 1.45", "H68": "N65 1.02"}, "bader_charges_e": {"Au64": 0.09, "N65": -0.68, "N66": -0.66, "H68": 0.41, "sum over the atoms from the gas": 0.21}, "work_function_eV": 4.75, "dipole_e_Å": 0.32}, {"state": "the path's start", "is": "a minimum", "energy_eV": -0.82, "lengths_Å": {"N65–N66": 1.43, "N65–Au64": 2.33, "N66–Au64": 3.22}}, {"state": "intermediate 1", "is": "a minimum", "energy_eV": -0.77, "lengths_Å": {"N65–N66": 1.43, "N65–Au64": 2.53, "N66–Au64": 3.22}}, {"state": "the saddle", "is": "a saddle", "energy_eV": 0.55, "lengths_Å": {"N65–N66": 2.06, "N65–Au64": 2.14, "N66–Au64": 3.33}, "imaginary_wavenumber_per_cm": 405, "stiff_vibrations_per_cm": [1477, 1495, 3419, 3424, 3548, 3553], "bonded_neighbours_Å": {"Au64": "N65 2.14, 8 Au at 2.81 to 3.07", "N65": "H67 1.02, H68 1.02, Au64 2.14", "N66": "H70 1.02, H69 1.02, Au63 2.14"}, "bader_charges_e": {"Au64": 0.16, "N65": -0.83, "N66": -0.83, "sum over the atoms from the gas": -0.13}, "moments_muB": {"cell": 0.69, "Au64": 0.01, "N65": 0.28, "N66": 0.28}, "work_function_eV": 4.35, "dipole_e_Å": 0.59, "other_bonds_since_the_reactants": "Au63–N66 formed"}, {"state": "the path's end", "is": "a minimum", "energy_eV": 0.5, "lengths_Å": {"N65–N66": 2.34, "N65–Au64": 2.1, "N66–Au64": 3.43}, "stiff_vibrations_per_cm": [1483, 1492, 3459, 3462, 3583, 3584], "bonded_neighbours_Å": {"Au64": "N65 2.10, 8 Au at 2.83 to 3.06", "N65": "H67 1.01, H68 1.01, Au64 2.10", "N66": "H70 1.01, H69 1.01, Au63 2.10"}, "bader_charges_e": {"Au64": 0.18, "N65": -0.88, "N66": -0.88, "sum over the atoms from the gas": -0.26}, "moments_muB": {"cell": -0.97, "Au64": -0.03, "N65": -0.4, "N66": -0.4}, "work_function_eV": 4.52, "dipole_e_Å": 0.48, "other_bonds_since_the_reactants": "Au63–N66 formed"}]}, "structures": {"about": "Positions in Å of the reacting groups and the atoms that hold them, with the vacuum along +z. The slab is periodic in its plane, so two bonded atoms may be printed a cell apart. The minima and saddles are r²SCAN+rVV10's.", "the path's start": "Au63 0.02 1.65 13.10; Au64 -1.46 4.17 13.12; N65 -1.49 4.30 15.44; N66 -0.46 3.56 16.11; H67 -2.39 3.94 15.74; H68 -1.45 5.30 15.63; H69 -0.19 4.04 16.96; H70 0.35 3.54 15.49", "the saddle": "Au63 0.00 1.54 13.13; Au64 -1.57 4.27 13.12; N65 -1.22 3.84 15.19; N66 -0.19 2.06 15.19; H67 -2.04 3.64 15.76; H68 -0.61 4.48 15.70; H69 -0.75 1.45 15.77; H70 0.67 2.29 15.69", "the path's end": "Au63 0.00 1.55 13.14; Au64 -1.57 4.26 13.14; N65 -1.30 3.96 15.20; N66 -0.13 1.93 15.20; H67 -2.12 3.76 15.76; H68 -0.69 4.60 15.70; H69 -0.70 1.31 15.76; H70 0.73 2.15 15.69"}, "run_times": ["search for the step's paths with the learned potential PET-MAD and D3(BJ) (70 atoms): 2,329 s on 16 vCPUs (AMD EPYC).", "first guesses at the step's saddles with the learned potential PET-MAD and D3(BJ) (70 atoms): 121 s on 16 vCPUs (Intel Xeon).", "searches for saddles and their ends with a learned potential, and not DFT, 3 runs (70 atoms): 8 to 317 s each on one shared H100.", "turning groups about their bonds, with no energies: 2 s on 4 vCPUs (AMD EPYC).", "relaxations with a learned potential, and not DFT, 2 runs (70 atoms): 8 to 32 s each on one shared H100.", "checks of the proposed structures with the learned potential PET-MAD and D3(BJ), 2 runs (70 atoms): 16 to 60 s each on 8 vCPUs (AMD EPYC, Intel Xeon).", "r²SCAN+rVV10 relaxation in our DFT code, with the learned potential PET-MAD choosing the steps, 9 runs (64 to 70 atoms): 180 to 1,188 s each on 16 vCPUs (AMD EPYC, Intel Xeon).", "r²SCAN+rVV10 single point in our DFT code, with a search for lower electronic states, 12 runs (64 to 70 atoms): 495 to 1,509 s each on 16 vCPUs (AMD EPYC, Intel Xeon, Intel Xeon 6975P-C, Intel Xeon Platinum 8488C).", "r²SCAN+rVV10 relaxation of a molecule in our DFT code, with the learned potential PET-MAD choosing the steps (6 atoms): 12 s on 8 vCPUs (AMD EPYC).", "r²SCAN+rVV10 single point of a molecule in our DFT code, with a search for lower electronic states (6 atoms): 12 s on 8 vCPUs (AMD EPYC).", "r²SCAN+rVV10 search for saddles and their ends in our DFT code, with the learned potential PET-MAD choosing the steps (70 atoms): 3,078 s on 16 vCPUs (AMD EPYC).", "r²SCAN+rVV10 search for saddles and their ends in our DFT code, with the learned potential PET-MAD choosing the steps (70 atoms): 31,335 s on 32 vCPUs (AMD EPYC).", "r²SCAN+rVV10 single point in our DFT code, with a search for lower electronic states, 4 runs (70 atoms): 344 to 1,392 s each on 32 vCPUs (AMD EPYC, Intel Xeon).", "search for the lowest product with the learned potential PET-MAD and D3(BJ) (70 atoms): 340 s on 16 vCPUs (AMD EPYC).", "rev-vdW-DF2 single point in our DFT code, with a search for lower electronic states, 2 runs (64 to 70 atoms): 257 to 479 s each on 16 vCPUs (AMD EPYC, Intel Xeon 6975P-C).", "RPBE single point in our DFT code, with a search for lower electronic states, 2 runs (64 to 70 atoms): 267 to 534 s each on 16 vCPUs (AMD EPYC, Intel Xeon 6975P-C).", "rev-vdW-DF2 single point of a molecule in our DFT code, with a search for lower electronic states (6 atoms): 9 s on 8 vCPUs (AMD EPYC).", "RPBE single point of a molecule in our DFT code, with a search for lower electronic states (6 atoms): 5 s on 8 vCPUs (AMD EPYC).", "rev-vdW-DF2 single points on 3 structures in our DFT code, with a search for lower electronic states (70 atoms): 778 s on 32 vCPUs (AMD EPYC).", "RPBE single points on 3 structures in our DFT code, with a search for lower electronic states (70 atoms): 1,169 s on 32 vCPUs (Intel Xeon).", "r²SCAN+rVV10 force constants by finite differences in our DFT code, 2 runs (64 to 70 atoms): 516 to 1,774 s each on 16 vCPUs (AMD EPYC, Intel Xeon).", "r²SCAN+rVV10 force constants by finite differences in our DFT code, 2 runs (70 atoms): 1,900 to 2,641 s each on 32 vCPUs (AMD EPYC).", "r²SCAN+rVV10 force constants by finite differences in our DFT code (6 atoms): 61 s on 8 vCPUs (AMD EPYC)."]}